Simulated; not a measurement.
{"material": "amorphous Si₅₈N₃₀H₁₂ at 2.165 g/cm³", "family": "covalent amorphous films", "design": {"base": "Si", "second": "H", "second_percent": 12, "third": "N", "third_percent": 30, "fourth": null, "fourth_percent": 0, "packing": 84}, "nominal_atomic_percent": {"H": 12.0, "N": 30.0, "Si": 58.0}, "method": "One cell of this glass, which learned potentials quenched from the melt and DFT then relaxed. One cell's values scatter about the glass's. Springs hindered gas molecules from forming while it was hot, and where there is Si they also hinder any O from bonding to C or H. The density is an input. So fast a quench leaves far more dangling bonds than a real film has, and the composition may really crystallise or unmix. VASP then calculated the cells in r²SCAN+rVV10 at one k-point, without spin. A cell counts as relaxed if no force is over 0.15 eV/Å. A learned potential proposes how the ions follow a strain or a field, and directions in which it slides are pinned. That can leave one cell's modulus a fifth too high. The moduli are Voigt's averages, an upper bound. Neighbours are counted within 0.4 Å of the sum of their covalent radii but not across four-membered rings, and their means are over the atoms other than hydrogen. The mean bond length averages each kind of bond's median, and leaves out bonds to hydrogen. The formation energy is from the elements' crystals and molecules, whose runs had their own cutoff and k-meshes, with no correction. The electrons' responses are plain r²SCAN's. The spectrum is of independent electrons on a finer mesh, with the empty bands raised by HSE06's shift. The index is at 633 nm, from ε∞ in a finite field, with that spectrum's dispersion. A defect's absorption can pull a cell's index below √ε∞.", "check_against_measurements": {"summary": "Against measurements on deposited films, at their measured densities, this method's mean error, and its root-mean-square error in a change, were: Young's modulus 15% high and 31% (9 cases, and 4 with no value); index 31% high and 76% (10 cases, and 7 with no value); dielectric constant κ 4% low and 23% (13 cases, and 1 with no value). Over amorphous materials of all sorts, they were 1% high and 2% for 50 bond lengths, and 1% high and 13% for 53 coordination numbers. The index did no better than predicting no change. No formation energy or thermal conductivity was compared.", "properties": {"Young's modulus": {"bar": "missed, with an error in a change of 31%, against a bar of 22% and 143% for predicting no change", "least_change_taken_as_resolved": "37%"}, "dielectric constant κ": {"bar": "missed, with an error in a change of 23%, against a bar of 15% and 40% for predicting no change", "least_change_taken_as_resolved": "27%"}, "mean bond length": {"bar": "missed, with an error in a change of 2.7% among films, against a bar of 2% and 22% for predicting no change", "least_change_taken_as_resolved": "4%"}, "mean coordination number": {"bar": "missed, with an error in a change of 13% (15% among films), against a bar of 10% and 69% for predicting no change", "least_change_taken_as_resolved": "17%"}}, "failed": {"refractive index": "an error in a change of 76%, against a bar of 3.5% and 18% for predicting no change"}}, "atoms_in_the_cell": {"H": 13, "N": 33, "Si": 64}, "density_g_per_cm3": 2.165, "youngs_modulus_gpa": 122.267, "mean_coordination": 3.577, "mean_bond_length_angstrom": 2.025, "formation_energy_ev_per_atom": -0.412, "pressure_gpa": -4.798, "static_dielectric_constant": 9.849, "refractive_index": 3.055, "bulk_modulus_gpa": 67.314, "shear_modulus_gpa": 51.06, "electronic_dielectric_constant": 7.113, "hse06_gap_between_levels_at_gamma_ev": 1.126, "failures": [], "structure_from_the_learned_potential": {"cubic_cell_side_angstrom": 12.035, "positions_angstrom": {"H": [[8.669, 9.264, 1.12], [10.334, 6.775, 1.293], [1.519, 7.168, 10.62], [7.781, 6.87, 4.788], [11.493, 9.445, 10.869], [3.28, 2.16, 5.635], [1.02, 4.295, 0.937], [7.156, 5.308, 4.144], [11.374, 9.449, 6.925], [1.932, 1.214, 1.853], [9.934, 5.253, 2.992], [8.804, 7.497, 9.572], [0.302, 1.954, 11.951]], "N": [[2.241, 9.371, 11.804], [10.186, 3.796, 5.808], [9.055, 5.167, 8.473], [4.214, 7.413, 3.133], [5.334, 7.812, 5.36], [2.936, 11.787, 4.905], [1.826, 9.309, 4.706], [2.731, 10.607, 2.253], [3.966, 7.953, 10.017], [11.83, 3.749, 3.14], [2.698, 8.324, 7.453], [5.329, 9.258, 7.887], [11.142, 9.141, 3.5], [11.892, 1.679, 5.124], [0.404, 6.96, 4.687], [0.878, 11.666, 10.8], [1.503, 8.142, 2.218], [11.52, 5.819, 7.11], [9.922, 7.781, 5.6], [1.012, 4.319, 5.422], [12.032, 10.474, 1.185], [2.284, 5.158, 7.876], [3.128, 10.567, 9.341], [3.262, 6.638, 0.476], [4.72, 6.57, 7.735], [3.546, 11.864, 11.854], [0.073, 8.751, 6.844], [7.417, 7.27, 7.314], [3.028, 6.236, 5.484], [2.127, 5.542, 2.982], [3.895, 5.213, 10.098], [0.341, 2.963, 7.681], [6.525, 6.313, 9.84]], "Si": [[0.364, 1.348, 6.785], [7.84, 5.043, 1.093], [5.655, 0.725, 9.098], [7.187, 3.205, 10.166], [3.698, 1.268, 4.5], [6.039, 1.041, 4.741], [4.351, 3.058, 0.832], [4.184, 5.212, 11.841], [2.453, 10.86, 10.91], [1.628, 5.735, 4.633], [3.431, 0.072, 8.463], [9.639, 11.936, 10.302], [6.572, 3.002, 5.974], [11.69, 3.397, 4.863], [7.945, 6.55, 8.834], [7.214, 11.22, 5.734], [2.175, 11.735, 6.507], [7.322, 11.21, 10.153], [7.516, 9.693, 3.845], [1.571, 9.65, 1.345], [2.629, 2.022, 9.684], [0.805, 4.569, 7.137], [7.283, 0.085, 0.695], [3.371, 4.102, 8.866], [11.189, 2.445, 8.946], [4.486, 6.481, 4.593], [8.521, 1.684, 11.496], [5.703, 2.972, 8.244], [1.353, 4.092, 2.367], [6.473, 10.581, 7.996], [3.082, 6.602, 7.157], [2.72, 7.764, 11.235], [9.252, 0.331, 6.089], [10.946, 10.635, 2.578], [5.771, 7.783, 7.012], [11.563, 10.787, 11.499], [2.827, 6.947, 2.15], [4.31, 1.285, 11.151], [8.607, 10.565, 1.892], [10.788, 0.505, 4.25], [2.826, 2.252, 2.466], [4.837, 6.532, 9.454], [0.62, 1.387, 10.606], [9.291, 6.522, 2.337], [3.04, 10.321, 3.972], [9.618, 8.373, 3.996], [8.544, 6.818, 6.043], [11.513, 7.294, 6.137], [7.037, 1.456, 2.63], [10.512, 0.395, 8.079], [0.681, 8.389, 3.757], [9.19, 1.992, 3.279], [5.043, 8.827, 3.937], [3.751, 9.075, 8.692], [1.641, 9.355, 6.476], [3.884, 11.715, 1.524], [8.868, 2.647, 5.508], [10.382, 3.66, 2.219], [5.882, 4.577, 4.304], [6.498, 5.263, 11.278], [9.883, 5.162, 6.905], [9.38, 3.917, 9.645], [6.226, 3.598, 2.163], [9.583, 3.795, 0.04]]}}, "structure_relaxed_by_dft": {"cubic_cell_side_angstrom": 12.035, "positions_angstrom": {"H": [[8.669, 9.359, 0.988], [10.37, 6.729, 1.286], [1.52, 7.166, 10.592], [7.729, 6.82, 4.816], [11.477, 9.443, 10.804], [3.241, 2.166, 5.629], [1.013, 4.286, 0.934], [7.153, 5.311, 4.182], [11.59, 9.183, 7.538], [1.921, 1.215, 1.838], [9.895, 5.26, 3.046], [8.79, 7.554, 9.602], [0.326, 1.961, 11.947]], "N": [[2.237, 9.365, 11.793], [10.172, 3.809, 5.834], [9.072, 5.222, 8.5], [4.185, 7.413, 3.142], [5.341, 7.791, 5.344], [2.946, 11.777, 4.894], [1.818, 9.308, 4.697], [2.71, 10.581, 2.254], [3.977, 7.948, 10.013], [11.817, 3.767, 3.148], [2.714, 8.329, 7.461], [5.319, 9.265, 7.84], [11.118, 9.167, 3.471], [11.885, 1.686, 5.122], [0.391, 6.983, 4.679], [0.894, 11.668, 10.799], [1.472, 8.137, 2.206], [11.516, 5.833, 7.106], [9.894, 7.764, 5.576], [0.994, 4.34, 5.429], [12.003, 10.468, 1.145], [2.297, 5.143, 7.879], [3.148, 10.563, 9.343], [3.251, 6.639, 0.473], [4.73, 6.565, 7.735], [3.558, 11.84, 11.882], [0.082, 8.755, 6.784], [7.416, 7.274, 7.326], [3.013, 6.255, 5.49], [2.114, 5.541, 2.986], [3.897, 5.217, 10.105], [0.331, 2.956, 7.669], [6.533, 6.298, 9.851]], "Si": [[0.386, 1.347, 6.775], [7.845, 5.056, 1.113], [5.714, 0.701, 9.186], [7.209, 3.205, 10.158], [3.699, 1.275, 4.497], [6.037, 1.063, 4.738], [4.348, 3.063, 0.863], [4.166, 5.209, 11.849], [2.47, 10.864, 10.915], [1.612, 5.749, 4.636], [3.517, 0.049, 8.461], [9.621, 11.962, 10.254], [6.558, 3.015, 6.008], [11.676, 3.411, 4.878], [7.948, 6.59, 8.858], [7.231, 11.2, 5.608], [2.216, 11.733, 6.509], [7.33, 11.087, 9.951], [7.508, 9.691, 3.735], [1.547, 9.641, 1.328], [2.746, 1.995, 9.753], [0.804, 4.569, 7.147], [7.056, 0.159, 0.703], [3.388, 4.089, 8.88], [11.188, 2.408, 8.94], [4.472, 6.466, 4.591], [8.464, 1.662, 11.505], [5.693, 2.957, 8.277], [1.351, 4.083, 2.372], [6.495, 10.561, 7.833], [3.086, 6.605, 7.17], [2.719, 7.763, 11.224], [9.239, 0.366, 6.05], [10.911, 10.663, 2.534], [5.768, 7.775, 6.997], [11.564, 10.781, 11.452], [2.803, 6.949, 2.15], [4.455, 1.234, 11.257], [8.532, 10.637, 1.796], [10.781, 0.552, 4.201], [2.816, 2.247, 2.471], [4.85, 6.529, 9.456], [0.671, 1.392, 10.604], [9.309, 6.523, 2.327], [3.045, 10.303, 3.964], [9.608, 8.386, 3.976], [8.525, 6.813, 6.048], [11.495, 7.304, 6.115], [7.049, 1.484, 2.644], [10.519, 0.362, 8.042], [0.66, 8.406, 3.742], [9.16, 2.062, 3.316], [5.057, 8.82, 3.926], [3.771, 9.076, 8.689], [1.66, 9.359, 6.47], [3.888, 11.688, 1.551], [8.843, 2.672, 5.533], [10.372, 3.685, 2.223], [5.871, 4.579, 4.328], [6.505, 5.244, 11.288], [9.885, 5.174, 6.922], [9.406, 3.958, 9.675], [6.221, 3.622, 2.195], [9.565, 3.764, 0.058]]}}, "run_times": ["melt and quenches on learned NEPs in LAMMPS, and an anneal on PET-MAD-S 1.6, 6 runs (109 to 110 atoms): 4,088 to 4,382 s each on 4 vCPUs (Intel Xeon).", "r²SCAN+rVV10 relaxation in VASP, 6 runs (109 to 110 atoms): 473 to 1,290 s each on 16 vCPUs (AMD EPYC, Intel Xeon).", "r²SCAN response to a field in VASP, 4 runs (109 to 110 atoms): 1,432 to 3,377 s each on 16 vCPUs (AMD EPYC).", "r²SCAN response to a field in VASP (again, by damped steps, as the Born charges had missed their sum rule), 4 runs (109 to 110 atoms): 2,827 to 15,875 s each on 16 vCPUs (AMD EPYC).", "r²SCAN+rVV10 force constants in VASP, 4 runs (109 to 110 atoms): 591 to 1,082 s each on 16 vCPUs (AMD EPYC, Intel Xeon).", "r²SCAN+rVV10 elastic constants in VASP, 6 runs (109 to 110 atoms): 1,079 to 1,986 s each on 16 vCPUs (AMD EPYC, Intel Xeon).", "HSE06 levels in VASP, 4 runs (109 to 110 atoms): 132 to 166 s each on 16 vCPUs (AMD EPYC).", "r²SCAN optical spectrum in VASP, 4 runs (109 to 110 atoms): 467 to 830 s each on 16 vCPUs (AMD EPYC)."]}